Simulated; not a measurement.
{"formula": "Sb2AsS2", "space_group": "C2/m", "property": "electric field gradients and quadrupole couplings", "method": {"name": "r²SCAN+rVV10", "program": "dft", "known_error": "In our tests on 74 crystals, 83 quadrupole couplings of various elements lay typically 10% from the measured ones, and within 25% four times in five, though small ones can be far off."}, "notes": ["The gradients are for atoms at rest. Vzz is the tensor's principal value of largest size. A coupling is the size of eQVzz/h, for the isotope's tabulated quadrupole moment Q (Stone, IAEA, INDC(NDS)-0833, 2021). A site's number counts its element's sites in the structure's order.", "Spin–orbit coupling is left out, which can move the gradients at and beside Sb. In our tests it moved some heavy elements' by next to nothing, and Bi's in Bi₂Se₃ by over half."], "caution": "Some of these results are doubtful; see the notes after them.", "values": {"sites": {"Sb1": {"Vzz_1e21_V_per_m2": 27.6, "asymmetry": 0.81, "isotope": "121Sb", "quadrupole_coupling_size_MHz": 363, "highest_NQR_line_MHz": 99.0}, "Sb2": {"Vzz_1e21_V_per_m2": -22.7, "asymmetry": 0.03, "isotope": "121Sb", "quadrupole_coupling_size_MHz": 298, "highest_NQR_line_MHz": 89.3}, "As": {"Vzz_1e21_V_per_m2": -9.52, "asymmetry": 0.82, "Vzz_axis": "at 62° to its shortest bond (to As)", "isotope": "75As", "quadrupole_coupling_size_MHz": 71.6, "highest_NQR_line_MHz": 39.6}, "S1": {"Vzz_1e21_V_per_m2": 7.5, "asymmetry": 0.78, "isotope": "33S", "quadrupole_coupling_size_MHz": 12.6, "highest_NQR_line_MHz": 6.9}, "S2": {"Vzz_1e21_V_per_m2": 9.09, "asymmetry": 0.1, "isotope": "33S", "quadrupole_coupling_size_MHz": 15.3, "highest_NQR_line_MHz": 7.64}}}, "structure": {"cell": {"a": 10.886, "b": 3.95, "c": 12.747, "beta": 116.44}, "sites": [["Sb", "4i", 0.0499, 0, 0.3301], ["Sb", "4i", 0.1909, 0, 0.1011], ["As", "4i", 0.3949, 0, 0.5117], ["S", "4i", 0.2037, 0, 0.7369], ["S", "4i", 0.3996, 0, 0.0747]], "relaxed_in": "r²SCAN+rVV10", "starting_structure": "a measured one from the Crystallography Open Database"}, "ground_state": {"method": "r²SCAN+rVV10", "program": "dft", "energy_above_hull_meV_per_atom": 0, "magnetic_order": "none"}, "notes_on_the_results": {"notes": ["By Löwdin's projections, As's p orbital along the axis of Vzz holds 1.25 electrons, and the two across it 1.05 each on average. These counts move charge from anions to cations, so they compare only between sites with like neighbours, and to about 0.03 electron. They can explain a change of tens of percent in a gradient, but no smaller one.", "Where the asymmetry is near 1, Vzz's sign and axis say little.", "The remaining notes are on the crystal's structure and ground state.", "In r²SCAN+rVV10, a gap as narrow as this crystal's is often half the real one, or less."]}, "run_times": {"this_property": ["r²SCAN+rVV10 single point with electric field gradients (10 atoms, 180 k-points): 11 s on 16 vCPUs (AMD EPYC).", "r²SCAN+rVV10 single point (10 atoms, 180 k-points): 6 s on 16 vCPUs (AMD EPYC).", "Together these used 4.5 vCPU-minutes."]}}